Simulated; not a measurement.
{"formula": "Ba3Ca2Si2N6", "space_group": "C2/c", "property": "vacancy", "of": {"defect": "N vacancy", "site": ["N", "8f", 0.1671, 0.1036, 0.6613], "charge": 0}, "method": {"name": "r²SCAN supercell, relaxed in a fixed cell", "program": "dft", "known_error": "In 25 pure metals the vacancy's energy was 0.3 eV from the measured one on average and up to 1.1 eV off, and five vacancies other than O's in compounds with a gap were 0.2 to 1.1 eV too low; no alloy or metallic compound was checked, and of magnetic compounds only two oxides, whose O vacancies were 0.3 and 0.9 eV too high."}, "notes": ["It is in a supercell of 78 atoms that repeats every 10.1 Å.", "In the compound the chemical potential of N is at most its element's, and wherever it is lower, the vacancy costs less by as much.", "Only the neutral defect was calculated, though in a crystal with a gap a charged one may cost less.", "An element's sites are numbered in the order in which the structure lists them.", "The remaining notes are on the crystal's structure and ground state.", "The gap in r²SCAN is typically 20 to 30% too narrow, by our tests."], "structure": {"cell": {"a": 10.06, "b": 6.833, "c": 13.288, "beta": 101.51}, "sites": [["Ba", "4e", 0, 0.0964, 0.25], ["Ba", "8f", 0.0599, 0.2373, 0.9923], ["Ca", "8f", 0.152, 0.4406, 0.7174], ["Si", "8f", 0.221, 0.3511, 0.4205], ["N", "8f", 0.0637, 0.4535, 0.3707], ["N", "8f", 0.1671, 0.1036, 0.6613], ["N", "8f", 0.2126, 0.0908, 0.4461]], "relaxed_in": "r²SCAN", "starting_structure": "a calculated one from the Materials Project"}, "values": {"formation_energy_with_its_atom_put_in_its_element_eV": 3.44, "the_same_with_no_atom_moved_eV": 3.67, "element_as": "N₂ molecules", "change_of_net_moment_muB": 1.0}, "ground_state": {"method": "r²SCAN", "program": "dft", "energy_above_hull_meV_per_atom": 0, "magnetic_order": "none"}, "notes_on_the_results": {"notes": ["Of the sites that DFT relaxed, the cheapest is N2.", "Relaxing moves the nearest atom, Si, by 0.03 Å inwards.", "The crystal's gap in r²SCAN is 1.98 eV, and the vacancy leaves 1.0 electrons in it, about 0.4 eV above the valence band, and 1.0 electrons in it, about 1.5 eV above the valence band. Further filled levels lie up to about 0.3 eV above the valence band.", "A learned potential (PET-OMat) gave DFT its first guesses, and found no other low minimum by pushing the atoms around this vacancy. Also relaxed: N1, 0.25 eV higher (its largest move is N's 0.20 Å and its highest filled level lies about 1.7 eV above the valence band); N3, 0.30 eV higher (its largest move is N's 0.22 Å and its highest filled level lies about 1.6 eV above the valence band)."]}, "run_times": {"this_property": ["The learned potential PET-OMat, relaxations of a supercell with a vacancy (77 atoms, 3 defect positions): 62 s on 16 vCPUs (AMD EPYC).", "r²SCAN relaxation in a fixed cell, 7 runs (5 k-points): from 24 s (78 atoms, 5 steps) to 67 s (77 atoms, spin-polarised, 7 steps) on 16 vCPUs (AMD EPYC), summing to 4.9 min.", "r²SCAN single point, 10 runs (77 atoms, spin-polarised): from 29 s (5 k-points) to 68 s (12 k-points) on 16 vCPUs (AMD EPYC), summing to 6.4 min.", "r²SCAN single point, 2 runs (26 atoms): 12 s (15 k-points) and 20 s (36 k-points) on 4 vCPUs (AMD EPYC).", "Together these used 3.3 vCPU-hours.", "Its runs, timed or not, include those on the perfect crystal, but not any shared ones behind its element's energy."]}}